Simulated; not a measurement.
{"formula": "BaCaYSbO6", "space_group": "F-43m", "property": "electric field gradients and quadrupole couplings", "method": {"name": "r²SCAN", "program": "dft", "known_error": "In our tests on 74 crystals, 83 quadrupole couplings of various elements lay typically 10% from the measured ones, and within 25% four times in five, though small ones can be far off."}, "notes": ["The gradients are for atoms at rest. Vzz is the tensor's principal value of largest size. A coupling is the size of eQVzz/h, for the isotope's tabulated quadrupole moment Q (Stone, IAEA, INDC(NDS)-0833, 2021).", "Spin–orbit coupling is left out, which can move the gradients at and beside Sb. In our tests it moved some heavy elements' by next to nothing, and Bi's in Bi₂Se₃ by over half.", "The remaining notes are on the crystal's structure and ground state.", "The gap in r²SCAN is typically 20 to 30% too narrow, by our tests."], "structure": {"cell": {"a": 8.337}, "sites": [["Ba", "4a", 0, 0, 0], ["Ca", "4b", 0.5, 0.5, 0.5], ["Y", "4c", 0.25, 0.25, 0.25], ["Sb", "4d", 0.75, 0.75, 0.75], ["O", "24g", 0.5134, 0.25, 0.25]], "relaxed_in": "r²SCAN", "starting_structure": "a calculated one from the Materials Project"}, "values": {"sites": {"Ba": {"Vzz_1e21_V_per_m2": 0.0}, "Ca": {"Vzz_1e21_V_per_m2": 0.0}, "Y": {"Vzz_1e21_V_per_m2": 0.0}, "Sb": {"Vzz_1e21_V_per_m2": 0.0}, "O": {"Vzz_1e21_V_per_m2": 5.4, "asymmetry": 0.5, "Vzz_axis": "along ⟨100⟩ (along its bonds to Sb and Y)", "isotope": "17O", "quadrupole_coupling_size_MHz": 3.34, "highest_NQR_line_MHz": 0.961}}}, "ground_state": {"method": "r²SCAN", "program": "dft", "energy_above_hull_meV_per_atom": 105, "magnetic_order": "none"}, "notes_on_the_results": {"notes": ["By Löwdin's projections, O's p orbital along the axis of Vzz holds 1.57 electrons, and the two across it 1.75 each on average. These counts move charge from anions to cations, so they compare only between sites with like neighbours, and to about 0.03 electron. In our tests an imbalance of under 0.2 electron followed the gradient poorly."]}, "run_times": {"this_property": ["r²SCAN single point with electric field gradients (10 atoms, 7×7×7 k-mesh): 7 s on 4 vCPUs (AMD EPYC).", "r²SCAN single point (10 atoms, 7×7×7 k-mesh): 11 s on 4 vCPUs (AMD EPYC).", "Together these used 72 vCPU-seconds."]}}